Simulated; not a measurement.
{"formula": "Y3CoRh", "space_group": "P2_1/m", "property": "plasma frequency and Fermi velocity", "method": {"name": "r²SCAN", "program": "The DFT code and BoltzTraP2 26.3.1", "known_error": "In our tests on 28 metals, its plasma frequencies missed the measured ones by 13% in the median and were mostly too high, most of all in the magnets Fe and FeSn, at 1.7 and 2.6 times the measured."}, "notes": ["BoltzTraP2 interpolated the bands from 948 irreducible k-points. The sums over the Fermi surface are at 300 K, without spin–orbit coupling. The plasma frequency is Drude's, unscreened. All electrons are taken to have one mean free path λ, which isn't calculated. Correlations that make electrons heavier are left out.", "These are the figures of the magnetic order that is given, and can change much with that order.", "The remaining notes are on the crystal's structure and ground state.", "r²SCAN puts the magnetic metals Cr, Fe and Co too low in energy beside many of their compounds, so one that has been made can seem unstable, most of all where that element is among its competing phases.", "r²SCAN can give a metal moments that are too large, or that the real one lacks, and can choose the wrong order."], "structure": {"cell": {"a": 7.602, "b": 3.927, "c": 8.291, "beta": 110.38}, "sites": [["Y", "2e", 0.0994, 0.25, 0.2328], ["Y", "2e", 0.3065, 0.25, 0.9244], ["Y", "2e", 0.6354, 0.25, 0.3998], ["Co", "2e", 0.0413, 0.25, 0.5628], ["Rh", "2e", 0.6368, 0.25, 0.811]], "relaxed_in": "r²SCAN", "starting_structure": "a calculated one from the Alexandria database"}, "values": {"plasma_frequency_eV": 1.66, "rms_fermi_velocity_1e5_m_per_s": 1.9, "resistivity_times_mean_free_path_1e-16_ohm_m2": 36.8, "lowest_plasma_frequency_eV": 1.58, "highest_plasma_frequency_eV": 1.74, "resistivity_times_mean_free_path_along_best_axis_1e-16_ohm_m2": 35.1, "resistivity_times_mean_free_path_along_worst_axis_1e-16_ohm_m2": 38.6}, "ground_state": {"method": "r²SCAN", "program": "dft", "energy_above_hull_meV_per_atom": 40, "magnetic_order": "antiferromagnetic"}, "notes_on_the_results": {"notes": ["The plasma frequency is 1.74 eV along b, 1.67 at 6° from [101] and 1.58 at 11° from [10−1], with a root mean square of 1.66. On their own k-mesh, these sums have 0.68 states per eV and atom at the Fermi level.", "The resistivity times λ is 35.1 × 10⁻¹⁶ Ω m² at 13° from [101], 37.0 along b and 38.6 at 8° from [10−1], with a harmonic mean of 36.8."]}, "run_times": {"this_property": ["r²SCAN single point with band energies, 9 runs (20 atoms, 192 k-points, spin-polarised): from 88 s (bands at 52 k-points) to 4.0 min (bands at 320 k-points) on 16 vCPUs (AMD EPYC), summing to 25 min.", "BoltzTraP2, band interpolation and Boltzmann transport, 4 runs (20 atoms): from 5 s (26 bands, 130 irreducible k-points) to 9 s (26 bands, 948 irreducible k-points) on 4 vCPUs, summing to 27 s.", "Together these used 6.8 vCPU-hours."]}}